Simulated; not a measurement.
{"formula": "Li4V(BO3)2", "space_group": "Pnnm", "property": "refractive index and optical absorption", "method": {"name": "r²SCAN+U by independent particles, moved to HSE06's gap, without excitons, local fields, phonons or spin–orbit coupling", "program": "dft", "known_error": "We have no test on magnets, and in our tests on 54 other crystals with direct gaps over 1.2 eV, it missed the refractive index measured below the gap by 3% on average."}, "notes": ["In a magnet one shift for all transitions is crude, and those within an ion's own shell, which colour many such crystals, are missing.", "The onsets share the error of HSE06's gap. In our tests on seven magnetic oxides of Ti or V, HSE06's gap was 0.9 to 2.2 eV wider than the measured one.", "The remaining notes are on the crystal's structure and ground state.", "In our tests on oxides, the gap in r²SCAN with a U missed measured ones by 0.5 eV on average, and was about as often too wide as too narrow.", "r²SCAN+U can choose the wrong magnetic order, or give one to a crystal that really has none."], "caution": "The crystal's structure or ground state is in some doubt; see the notes after the results.", "structure": {"cell": {"a": 7.779, "b": 9.177, "c": 3.292}, "sites": [["Li", "4g", 0.1744, 0.4483, 0], ["Li", "4g", 0.4864, 0.7998, 0], ["V", "2a", 0, 0, 0], ["B", "4g", 0.2262, 0.7038, 0], ["O", "4g", 0.0704, 0.6373, 0], ["O", "4g", 0.24, 0.8541, 0], ["O", "4g", 0.375, 0.6175, 0]], "relaxed_in": "r²SCAN+U (U = 1 eV on V)", "starting_structure": "a calculated one from the Alexandria database"}, "values": {"refractive_index_at_long_wavelengths": 1.66, "electronic_permittivity": 2.77, "refractive_index_at_589_nm": 1.68, "refractive_index_at_589_nm_by_polarisation": {"along a": 1.71, "along b": 1.7, "along c": 1.64}, "birefringence_at_long_wavelengths": 0.066, "birefringence_at_589_nm": 0.069, "abbe_number": 55, "onset_of_direct_absorption_at_1_per_μm_eV": 4.46, "onset_above_band_gap_eV": 0.38, "onset_of_direct_absorption_at_10_per_μm_eV": 7.42, "direct_absorption_at_589_nm_per_μm": 0, "efficiency_of_an_ideal_solar_cell_0.5_μm_thick_by_direct_absorption_percent": 0.0}, "ground_state": {"method": "r²SCAN+U", "program": "dft", "energy_above_hull_meV_per_atom": 26, "magnetic_order": "antiferromagnetic"}, "notes_on_the_results": {"notes": ["Every transition is moved up by 0.94 eV, which makes the least direct gap 4.10 eV, as in HSE06. That is also its band gap, to within 0.02 eV.", "The transition across r²SCAN+U's least direct gap is forbidden or nearly so: its Kane energy 2|p|²/m is under 0.01 eV. No transition at that point up to 3.0 eV higher has a mean Kane energy of 1 eV.", "Direct absorption that is under 1 per μm, but can still matter in a thick piece, begins at the least direct gap of 4.10 eV.", "Some polarisation reaches 1 per μm at 4.44 eV, and at 4.70 eV all of them do, a spread of 0.26 eV. By axis, it is first reached at 4.45 eV along a, 4.44 eV along b and 4.70 eV along c. In between, the strongest absorption falls back to 1.2 per μm, at 4.66 eV.", "Up to 11 eV, the mean ε₂, smoothed by 0.1 eV, has peaks of 0.41 at 6.0 eV and 3.2 at 9.6 eV.", "The remaining notes are on the crystal's structure and ground state.", "The lowest calculated mixture of competing phases rests on the fitted energy of V, with which that metal's compounds are usually off by 0.1 eV for each of its atoms, and seldom by over 0.3. Alloys and other metal-rich compounds of V are left out in r²SCAN+U, and one of them might lower the mixture."]}, "run_times": {"this_property": ["HSE06 single point with band energies (52 atoms, 12 k-points, bands at 9 k-points, spin-polarised): 5.0 min on 16 vCPUs (Intel Xeon).", "r²SCAN+U single point with independent-particle optics (52 atoms, 80 k-points, 40-point k-mesh for the optics, 273 bands, k·p interpolation between the k-points, spin-polarised): 3.5 min on 16 vCPUs (Intel Xeon).", "r²SCAN+U single point with independent-particle optics (52 atoms, 80 k-points, 1 k-point for the optics, 91 empty bands, spin-polarised): 66 s on 16 vCPUs (Intel Xeon).", "Together these used 2.5 vCPU-hours."]}}